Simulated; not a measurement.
{"formula": "Y3RuZn", "space_group": "Fmmm", "property": "optical response and colour of a metal", "method": {"name": "r²SCAN", "program": "dft", "known_error": "In our tests on 21 metals, its reflectance near 633 nm missed the measured one by 4 percentage points in the median, but by 19 to 28 in copper, TiN and AuAl₂, and in an earlier test by 38 in VN."}, "notes": ["The spectrum is that of independent particles, without local fields or spin–orbit coupling. The free electrons' damping isn't calculated, but taken as 0.1 eV. The transitions between bands are smeared by 0.1 eV, and their lifetimes, which would smooth peaks and dips, are left out.", "A reflectance is a flat surface's at normal incidence, and the colour is that of its mirror reflection in daylight. They and ε are means over polarisations. The film is free-standing and has that mean ε, and the sunlight is AM1.5G. The sphere is far smaller than the wavelength, and a value for a range is a mean over photon energy. The dip is the lowest clear local minimum from 390 to 750 nm, and its place is only rough.", "The lowest plasmon is taken as the first energy at which ε₁ rises through zero with an ε₂ under 2, or under 5 if that zero is sharp. The strongest peak of energy loss can lie far higher. Over 8 eV ε₁ often grazes zero, so the plasmon can be many eV wide, and another zero could have counted. Its energy hasn't been tested against measurement."], "structure": {"cell": {"a": 6.388, "b": 9.487, "c": 15.711}, "sites": [["Y", "8i", 0, 0, 0.1964], ["Y", "16m", 0, 0.1863, 0.3946], ["Ru", "8f", 0.25, 0.25, 0.25], ["Zn", "8g", 0.1906, 0, 0]], "relaxed_in": "r²SCAN", "starting_structure": "a calculated one from the Alexandria database"}, "values": {"unscreened_plasma_energy_of_free_electrons_eV": 3.04, "least_unscreened_plasma_energy_over_polarisations_eV": 2.68, "polarisation_of_plasmon_and_onset": "along a", "lowest_plasmon_eV": 12.61, "interband_onset_eV": null, "reflectance_percent": {"450 nm": 50, "550 nm": 52, "633 nm": 53, "650 nm": 53}, "permittivity_at_633_nm": {"ε1": -0.68, "ε2": 18}, "dip_in_reflectance": {"wavelength_nm": 410, "reflectance_percent": 49}, "interband_ε2": {"0.5 eV": 69, "0.75 eV": 46, "1 eV": 36, "1.25 eV": 27, "1.5 eV": 22, "2 eV": 18, "3 eV": 13, "5 eV": 6.2}, "plasmonic_quality_−ε1/ε2_at_633_nm": 0.04, "colour_CIELAB": {"L*": 77, "a*": 0, "b*": 2, "C*": 2}, "sunlight_absorbed_by_an_opaque_piece_percent": 43, "daylight_through_a_10_nm_film_percent": 26, "width_of_hyperbolic_range_eV": 0.0, "absorption_of_a_small_sphere_in_water_um2_per_um3": {"400 to 700 nm": 16, "700 to 1350 nm": 5.8}, "mean_interband_ε2_from_800_to_2500_nm": 37}, "ground_state": {"method": "r²SCAN", "program": "dft", "energy_above_hull_meV_per_atom": 31, "magnetic_order": "none"}, "notes_on_the_results": {"notes": ["The free electrons' plasma energy is 3.04 eV (3.4 along a, 2.7 along b and 3.0 along c). The plasmon is given for light polarised along a, where the crystal conducts best. With the transitions between bands, the lowest plasmon lies at 12.61 eV, where that polarisation's ε₁ rises through zero and ε₂, with the free electrons' part, is 0.81.", "For light polarised along a, the ε₂ of the transitions between bands is already over 1 at 0.3 eV, the lowest energy that is looked at, so no onset is given. A clear window, in which it stays under 1 just above the plasmon, is looked for only where the plasmon lies under 5 eV.", "At 633 nm, by axis, ε is −2.9 + 20i along a, −0.70 + 15i along b and 1.5 + 19i along c. Depending on the polarisation, it reflects 57% along a, 50% along b and 52% along c, a contrast of 6 points by the unrounded values.", "The absorption of a small sphere of it in water has no strong, clear peak between 0.5 and 5 eV, but rises to 84 μm² per μm³ by 5 eV. The sphere's plasmon needs ε₁ near −3.5 and a small ε₂.", "From 1.63 eV to 3.24 eV, ε₁ is negative for one polarisation and positive for another, and that is the widest of several such stretches. But to count as hyperbolic it has to be larger in size than ε₂ in both, and no such range is 0.05 eV wide. Within that stretch it comes nearest at 2.67 eV, where ε is −3.8 + 14i along a, −1.6 + 14i along b and 4.0 + 15i along c."]}, "run_times": {"this_property": ["r²SCAN single point with independent-particle optics (10 atoms, 240 k-points, 120-point k-mesh for the optics, 169 bands, k·p interpolation between the k-points): 1.9 min on 4 vCPUs (AMD EPYC)."]}}